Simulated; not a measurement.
{"formula": "Sc2Pt5Au", "space_group": "Pbam", "property": "electric field gradients and quadrupole couplings", "method": {"name": "r²SCAN", "program": "dft", "known_error": "These runs use's own PAW data, which differ from the ground state's."}, "notes": ["The gradients are for atoms at rest. Vzz is the tensor's principal value of largest size. A coupling is the size of eQVzz/h, for the isotope's tabulated quadrupole moment Q (Stone, IAEA, INDC(NDS)-0833, 2021). A site's number counts its element's sites in the structure's order.", "Spin–orbit coupling is left out, which can move the gradients at and beside Pt and Au. In our tests it moved some heavy elements' by next to nothing, and Bi's in Bi₂Se₃ by over half."], "caution": "Some of these results are doubtful; see the notes after them.", "values": {"sites": {"Sc": {"Vzz_1e21_V_per_m2": -0.35, "asymmetry": 0.06, "isotope": "45Sc", "quadrupole_coupling_size_MHz": 1.87, "highest_NQR_line_MHz": 0.4}, "Pt1": {"Vzz_1e21_V_per_m2": -8.89, "asymmetry": 0.2}, "Pt2": {"Vzz_1e21_V_per_m2": -8.1, "asymmetry": 0.2}, "Pt3": {"Vzz_1e21_V_per_m2": -9.17, "asymmetry": 0.21}, "Au": {"Vzz_1e21_V_per_m2": -10.8, "asymmetry": 0.04, "Vzz_axis": "at 45° to its shortest bond (to Pt)", "isotope": "197Au", "quadrupole_coupling_size_MHz": 142, "highest_NQR_line_MHz": 71.2}}}, "structure": {"cell": {"a": 5.668, "b": 11.32, "c": 4.001}, "sites": [["Sc", "4g", 0.2402, 0.129, 0], ["Pt", "2b", 0, 0, 0.5], ["Pt", "4g", 0.2497, 0.3749, 0], ["Pt", "4h", 0.0047, 0.7506, 0.5], ["Au", "2d", 0, 0.5, 0.5]], "relaxed_in": "r²SCAN", "starting_structure": "a guess, made by putting other elements into another crystal's structure, and relaxing or resizing it with learned potentials"}, "ground_state": {"method": "r²SCAN", "program": "dft", "energy_above_hull_meV_per_atom": 0, "magnetic_order": "none"}, "notes_on_the_results": {"notes": ["Among the atoms of Au, Vzz lies along 2 different directions.", "By Löwdin's projections in the DFT code, Au's d orbitals hold 9.60 electrons, and dxy + dx²−y² − (dxz + dyz)/2 − dz² is +0.01, with z along the axis of Vzz. These counts move charge from anions to cations, so they compare only between sites with like neighbours, and to about 0.03 electron. A positive imbalance makes Vzz more positive, but uneven p orbitals, which aren't counted, often outweigh it.", "The gradient at Pt1, Pt2 and Pt3 is what is left of large parts that cancel.", "The gradient at Au is less sure than the known error says. Those of linear gold(I) were 11 to 38% too small, and those of square-planar gold(III) up to 1.9 mm/s off, most of all where the measured one is near zero.", "At Sc, Pt1, Pt2 and Pt3, a coarser mesh of k-points may change the gradient by up to a quarter, or by 0.04 × 10²¹ V/m² where it is small.", "We haven't compared a gradient at Pt1, Pt2 and Pt3 with measurement, so the known error doesn't cover it."]}, "run_times": {"this_property": ["r²SCAN single point with electric field gradients (16 atoms, 704 k-points): 2.6 min on 4 vCPUs (Intel Xeon).", "r²SCAN single point with electric field gradients on a coarser k-mesh as a check (16 atoms, 324 k-points): 84 s on 4 vCPUs (Intel Xeon).", "r²SCAN single point (16 atoms, 324 k-points): 18 s on 16 vCPUs (AMD EPYC).", "Together these used 21 vCPU-minutes."]}}